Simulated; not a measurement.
{"material": "amorphous SiO₂/largely crystalline HfO₂ with an oxide layer of 75% B and 25% Ag", "family": "dipole layers between amorphous silica and largely crystalline hafnia", "design": {"dopant": "Ag", "codopant": "B", "share": 75}, "added_cations_1e14_per_cm2": {"Ag": 1.81, "B": 5.44}, "method": "Learned potentials made this structure. NEP89 quenched the two films, and PET-MAD relaxed them, and then, with every mass set to 25 u, melted the middle of the stack at 5000 K, held it at 3200 K for 4.5 ps, cooled it to 1400 K in 9 ps and then to 100 K, and relaxed it. r²SCAN at 500 eV (PAW, Γ point, dipole correction) then relaxed it for up to 12 steps, towards 0.12 eV/Å. Atoms tagged 0 stayed where the potentials put them, and those tagged 2 moved as one body. The undoped stacks' and crystalline oxides' values were calculated beforehand in the DFT code, with the same PAW files. A threshold shift is the vacuum step of a blank, which is the same stack with a layer of HfO₂, less this stack's.", "check_against_measurements": "This method missed its check: for six elements, differences between mean shifts were 0.32 V off, where 0.25 was allowed and predicting no change gives 0.44. That supports a large change's direction, and not its size. The other quantities are unchecked. No measured shift was compared for Ag. No measured shift was compared for B.", "limits": "There is no silicon channel, gate metal or fixed charge, and the layer was put at the interface by hand. The potentials have no explicit long-range electrostatics. PET-MAD's energies favour large dipoles more than r²SCAN's do, so it probably exaggerates differences between layers. The slab's free faces can set its gap. The melt's height is fixed by an assumed volume for each oxide, which the added thickness mostly repeats.", "note": "This is one small glass. Its step scatters from glass to glass by 0.6 to 1.2 V, depending on the layer, so only the mean of many is a prediction. A state's shares are as the DFT code divides it among the atoms, and another division would give other shares.", "zero_of_the_shifts": "The blank only adds HfO₂ to HfO₂, which should shift nothing, yet its vacuum step lies 0.26 ± 0.05 V from that of the stack with no layer, for an unknown cause. So the zero of these shifts is unsure by about that much, and those from the blank were mostly more negative than the measured ones.", "threshold_shift_of_all_cells_V": {"mean": -0.613, "standard_error": 0.095, "cells": 127, "mean_from_the_stack_with_no_layer": -0.352}, "r2SCAN": {"vacuum_step_hafnia_less_silica_eV": -0.643, "slab_gap_eV": 3.633, "highest_filled_state_shares": {"O": 0.9, "Si": 0.0, "Hf": 0.03, "B": 0.02, "Ag": 0.05}, "lowest_empty_state_shares": {"O": 0.46, "Si": 0.03, "Hf": 0.08, "B": 0.02, "Ag": 0.42}, "threshold_shift_V": -1.052, "largest_force_left_eV_per_angstrom": 0.118, "dopants": {"Ag": {"effective_coordination_number": 2.57, "oxygen_bond_angstrom": 2.328, "share_of_its_oxygens_on_Si": 0.0, "share_of_its_oxygens_on_Hf": 0.8}, "B": {"effective_coordination_number": 2.96, "oxygen_bond_angstrom": 1.378, "share_of_its_oxygens_on_Si": 0.0, "share_of_its_oxygens_on_Hf": 0.88}}, "Si_O_Si_bridges": 48, "oxygens_on_one_Si": 0, "O_O_bonds": 0}, "structure_from_the_learned_potentials": {"cell_angstrom": [10.5, 10.5, 29.0], "elements": "O O O O O Si Si O O O O O O O Si O O Si O O O Si Si Si Si O O Si O O O Si O Si O O O O O O O Si O O O Si O Si O O Si Si O O Si O Si O O Si Si O O O Si O Si O O Si O Si O O O O Hf Hf O Hf Hf O O O O O O O O Hf O O Hf Hf O Hf O Hf Hf O O O Hf O Hf Hf O Hf O Hf O O O O Hf O Hf Hf O Hf O Hf O Hf O O O O O O O O O O O O O O O Hf Hf Hf O O O O O O O O O B O B B O B O B B Ag Ag", "tags": "000100001100000111100001011101001111100100100110101111101101001110011110211212212211111222212122211111211222112122121222111211122212112221212112111111111111111111", "positions_angstrom": [[8.595, 2.858, 5.404], [7.49, 2.323, 7.715], [4.572, 2.184, 7.999], [4.321, 6.399, 12.315], [8.938, 7.068, 8.656], [7.246, 3.088, 6.306], [4.482, 1.883, 6.41], [7.182, 4.684, 6.588], [7.807, 3.04, 11.922], [4.896, 0.047, 9.557], [0.291, 10.341, 8.069], [3.583, 8.041, 5.953], [9.866, 8.601, 6.363], [5.073, 6.066, 6.517], [10.054, 2.414, 6.007], [9.976, 4.639, 11.758], [1.872, 5.556, 12.287], [4.878, 1.664, 9.473], [3.738, 2.188, 10.496], [5.875, 2.416, 5.726], [7.478, 7.368, 6.554], [3.532, 6.531, 6.557], [8.811, 2.454, 8.637], [4.468, 8.01, 12.048], [6.568, 6.095, 7.091], [8.8, 3.748, 9.57], [2.447, 10.053, 10.553], [3.889, 2.204, 12.12], [2.935, 6.519, 8.077], [3.41, 4.992, 10.187], [10.207, 0.818, 5.669], [3.209, 9.513, 6.54], [3.681, 3.759, 12.56], [10.131, 8.824, 11.873], [0.798, 9.716, 12.59], [2.813, 1.096, 12.662], [9.017, 1.152, 9.564], [2.65, 5.409, 5.743], [6.499, 6.269, 8.712], [6.296, 2.16, 10.068], [4.184, 0.282, 6.165], [2.167, 3.931, 6.284], [0.979, 5.706, 9.805], [8.343, 9.506, 8.182], [10.048, 2.59, 7.617], [7.67, 6.81, 9.71], [5.43, 1.848, 12.529], [9.527, 10.202, 9.079], [7.818, 5.689, 10.885], [0.786, 3.398, 5.58], [3.376, 5.162, 11.806], [2.327, 10.111, 12.176], [9.959, 9.379, 10.371], [4.25, 8.193, 10.429], [0.551, 5.797, 11.38], [2.064, 4.099, 7.918], [3.67, 9.493, 9.64], [3.715, 2.46, 16.245], [1.741, 9.798, 5.945], [8.555, 4.24, 11.079], [8.673, 8.107, 7.387], [3.147, 9.31, 8.142], [0.029, 7.265, 11.766], [5.916, 8.586, 12.534], [7.273, 9.127, 11.807], [3.262, 2.797, 5.879], [2.335, 5.307, 8.989], [7.327, 8.222, 10.443], [7.264, 0.254, 11.642], [6.764, 1.802, 11.588], [8.677, 8.868, 12.613], [0.245, 10.005, 6.479], [3.96, 2.703, 23.529], [5.119, 2.845, 19.824], [7.22, 0.733, 18.734], [1.518, 2.702, 23.589], [9.059, 1.234, 19.432], [2.668, 4.452, 23.164], [9.168, 7.952, 21.575], [0.339, 9.728, 17.377], [0.079, 6.201, 22.065], [9.208, 9.707, 23.525], [5.063, 6.247, 19.934], [7.462, 3.556, 16.626], [4.179, 0.426, 15.152], [3.683, 10.273, 17.987], [0.96, 3.305, 15.77], [9.208, 2.706, 23.528], [6.766, 2.704, 23.582], [2.666, 0.952, 23.163], [6.447, 0.954, 21.764], [2.278, 9.348, 19.733], [7.914, 4.454, 23.156], [0.941, 6.381, 17.81], [1.518, 9.7, 23.588], [0.081, 2.704, 22.059], [9.17, 0.96, 21.571], [1.934, 2.179, 17.035], [6.297, 2.739, 18.124], [5.152, 9.425, 19.955], [2.564, 6.201, 19.033], [7.207, 8.316, 18.49], [2.667, 7.951, 23.165], [7.886, 5.948, 19.092], [8.891, 7.819, 19.438], [5.329, 6.204, 22.055], [6.443, 4.454, 21.765], [7.914, 7.953, 23.157], [5.738, 9.159, 16.177], [3.844, 4.409, 19.418], [3.92, 0.954, 21.577], [9.928, 7.774, 17.692], [6.767, 6.204, 23.581], [3.96, 9.706, 23.535], [5.882, 9.848, 18.14], [3.918, 7.958, 21.578], [3.661, 7.904, 19.568], [7.917, 0.954, 23.155], [1.196, 0.953, 21.773], [0.082, 9.702, 22.058], [10.368, 6.333, 19.885], [9.32, 4.471, 19.46], [10.336, 2.725, 19.986], [5.33, 2.704, 22.056], [4.648, 7.798, 17.874], [9.888, 1.35, 17.51], [9.341, 4.345, 15.42], [1.194, 4.454, 21.778], [1.52, 6.201, 23.596], [3.963, 6.204, 23.532], [9.769, 9.746, 19.44], [6.768, 9.705, 23.583], [6.325, 6.808, 16.06], [1.706, 0.155, 16.13], [9.165, 4.46, 21.572], [3.916, 4.458, 21.575], [9.208, 6.203, 23.536], [7.931, 3.032, 19.255], [1.195, 7.948, 21.776], [3.378, 9.378, 16.097], [5.329, 9.705, 22.059], [6.158, 6.421, 18.098], [3.3, 8.922, 12.761], [6.445, 7.955, 21.766], [0.796, 5.711, 15.801], [2.463, 3.422, 18.492], [1.565, 0.708, 18.576], [8.815, 1.973, 15.459], [1.822, 8.24, 17.05], [4.265, 7.737, 15.127], [10.373, 4.691, 17.85], [5.499, 7.869, 15.752], [5.268, 4.581, 17.918], [8.518, 3.28, 15.857], [9.301, 0.993, 16.26], [5.611, 1.234, 16.907], [2.561, 10.34, 18.864], [9.411, 10.162, 16.021], [0.218, 4.428, 15.743], [4.524, 1.389, 16.028], [2.723, 6.21, 14.896], [8.523, 6.456, 15.893]]}, "structure_after_r2SCAN": {"cell_angstrom": [10.5, 10.5, 29.0], "elements": "O O O O O Si Si O O O O O O O Si O O Si O O O Si Si Si Si O O Si O O O Si O Si O O O O O O O Si O O O Si O Si O O Si Si O O Si O Si O O Si Si O O O Si O Si O O Si O Si O O O O Hf Hf O Hf Hf O O O O O O O O Hf O O Hf Hf O Hf O Hf Hf O O O Hf O Hf Hf O Hf O Hf O O O O Hf O Hf Hf O Hf O Hf O Hf O O O O O O O O O O O O O O O Hf Hf Hf O O O O O O O O O B O B B O B O B B Ag Ag", "tags": "000100001100000111100001011101001111100100100110101111101101001110011110211212212211111222212122211111211222112122121222111211122212112221212112111111111111111111", "positions_angstrom": [[8.595, 2.858, 5.404], [7.49, 2.323, 7.715], [4.572, 2.184, 7.999], [4.393, 6.321, 12.192], [8.938, 7.068, 8.656], [7.246, 3.088, 6.306], [4.482, 1.883, 6.41], [7.182, 4.684, 6.588], [7.843, 3.038, 11.897], [4.904, 0.037, 9.546], [0.291, 10.341, 8.069], [3.583, 8.041, 5.953], [9.866, 8.601, 6.363], [5.073, 6.066, 6.517], [10.054, 2.414, 6.007], [10.001, 4.64, 11.722], [1.898, 5.578, 12.218], [4.884, 1.656, 9.474], [3.752, 2.159, 10.516], [5.875, 2.416, 5.726], [7.478, 7.368, 6.554], [3.532, 6.531, 6.557], [8.811, 2.454, 8.637], [4.518, 7.937, 12.038], [6.568, 6.095, 7.091], [8.799, 3.761, 9.548], [2.493, 10.008, 10.619], [3.912, 2.183, 12.139], [2.935, 6.519, 8.077], [3.406, 4.916, 10.149], [10.207, 0.818, 5.669], [3.209, 9.513, 6.54], [3.659, 3.742, 12.569], [10.148, 8.826, 11.873], [0.839, 9.668, 12.605], [2.876, 1.049, 12.699], [9.017, 1.153, 9.56], [2.65, 5.409, 5.743], [6.499, 6.269, 8.712], [6.306, 2.16, 10.055], [4.184, 0.282, 6.165], [2.167, 3.931, 6.284], [0.978, 5.74, 9.772], [8.343, 9.506, 8.182], [10.048, 2.59, 7.617], [7.672, 6.813, 9.707], [5.47, 1.907, 12.517], [9.527, 10.202, 9.079], [7.829, 5.694, 10.879], [0.786, 3.398, 5.58], [3.376, 5.128, 11.76], [2.37, 10.066, 12.244], [9.984, 9.397, 10.374], [4.254, 8.179, 10.435], [0.563, 5.809, 11.352], [2.064, 4.099, 7.918], [3.682, 9.481, 9.647], [4.278, 2.099, 15.646], [1.741, 9.798, 5.945], [8.574, 4.248, 11.062], [8.673, 8.107, 7.387], [3.147, 9.31, 8.142], [0.012, 7.261, 11.749], [5.945, 8.563, 12.484], [7.297, 9.137, 11.791], [3.262, 2.797, 5.879], [2.335, 5.307, 8.989], [7.353, 8.234, 10.422], [7.266, 0.258, 11.619], [6.79, 1.812, 11.572], [8.693, 8.878, 12.598], [0.245, 10.005, 6.479], [4.593, 2.309, 22.993], [5.762, 2.466, 19.296], [7.848, 0.347, 18.156], [2.152, 2.308, 23.053], [9.679, 0.838, 18.907], [3.301, 4.058, 22.628], [9.801, 7.558, 21.039], [0.929, 9.335, 16.809], [0.712, 5.807, 21.529], [9.842, 9.313, 22.989], [5.719, 5.827, 19.405], [8.111, 3.297, 16.173], [4.826, 0.07, 14.602], [4.28, 9.829, 17.344], [1.575, 2.93, 15.218], [9.841, 2.312, 22.992], [7.4, 2.31, 23.046], [3.3, 0.558, 22.627], [7.081, 0.56, 21.228], [2.903, 8.893, 19.112], [8.547, 4.06, 22.62], [1.574, 6.014, 17.27], [2.151, 9.306, 23.052], [0.714, 2.31, 21.523], [9.804, 0.566, 21.035], [2.516, 1.789, 16.494], [6.939, 2.354, 17.624], [5.767, 9.057, 19.393], [3.223, 5.802, 18.449], [7.844, 7.925, 17.95], [3.3, 7.557, 22.629], [8.542, 5.549, 18.559], [9.517, 7.428, 18.899], [5.962, 5.81, 21.519], [7.077, 4.06, 21.229], [8.548, 7.559, 22.621], [6.308, 8.743, 15.604], [4.459, 4.012, 18.886], [4.553, 0.56, 21.041], [10.534, 7.386, 17.142], [7.401, 5.81, 23.044], [4.594, 9.312, 22.998], [6.494, 9.442, 17.558], [4.552, 7.564, 21.042], [4.337, 7.495, 19.034], [8.55, 0.56, 22.618], [1.829, 0.559, 21.237], [0.716, 9.308, 21.522], [11.012, 5.945, 19.345], [9.974, 4.069, 18.927], [10.974, 2.318, 19.447], [5.963, 2.31, 21.52], [5.357, 7.374, 17.374], [10.523, 0.996, 16.98], [9.981, 4.031, 14.916], [1.827, 4.06, 21.242], [2.153, 5.807, 23.06], [4.596, 5.81, 22.996], [10.391, 9.353, 18.885], [7.401, 9.311, 23.047], [6.931, 6.394, 15.535], [2.257, -0.209, 15.508], [9.798, 4.066, 21.036], [4.549, 4.064, 21.039], [9.842, 5.809, 23.0], [8.564, 2.632, 18.766], [1.829, 7.554, 21.24], [3.911, 9.011, 15.404], [5.962, 9.311, 21.523], [6.822, 5.982, 17.567], [3.356, 8.841, 12.852], [7.078, 7.561, 21.23], [1.501, 5.323, 15.305], [3.102, 2.988, 17.964], [2.184, 0.267, 17.978], [9.387, 1.667, 14.986], [2.413, 7.874, 16.442], [4.798, 7.225, 14.704], [11.044, 4.289, 17.329], [6.057, 7.435, 15.269], [5.845, 4.175, 17.368], [9.144, 2.988, 15.38], [9.883, 0.663, 15.753], [6.194, 0.899, 16.381], [3.179, 9.88, 18.235], [9.949, 9.828, 15.506], [0.861, 4.076, 15.234], [5.126, 1.041, 15.484], [3.762, 5.233, 14.915], [9.158, 6.163, 15.31]]}, "run_times": ["melt and quench of 2 cells with the learned potential PET-MAD, 64 runs (162 atoms): 2,825 to 5,617 s each on 4 vCPUs (AMD EPYC, Intel Xeon).", "r²SCAN relaxation, 127 runs (162 atoms): 125 to 1,172 s each on 16 vCPUs (AMD EPYC, Intel Xeon).", "HSE06 single point, 4 runs (162 atoms): 470 to 717 s each on 16 vCPUs (AMD EPYC, Intel Xeon)."]}